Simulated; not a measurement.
{"formula": "K2CrSb2S6", "space_group": "C2/m", "property": "magnetic ground state among collinear orders", "method": {"name": "r²SCAN+rVV10", "program": "dft", "known_error": "On metals of V to Ni other than oxides and halides in our tests, it told rightly whether a magnet has a net moment or is an antiferromagnet in 82 of 96, made strong magnets' net moments 14% too large on average, and gave moments to 13 of 22 that have no magnetic order. Its competing phases and elements may have used any of our builds. Put on one zero, their energies agreed within 0.13 meV per atom in nine of ten, but about one magnetic run in fifty ended in another state."}, "notes": ["The moments are spins alone, and a site's is that within a sphere whose radius is about 0.4 of its atom's shortest bond.", "A label such as S1 counts that element's sites, in the structure's order.", "The values with spin–orbit coupling rest on a further run, with no atom moved and the spins started along c. All the others leave it out.", "The polarisation is averaged over about 0.1 eV.", "Moments that are too large can reverse the polarisation's sign, as they do in iron.", "In our tests, without rVV10, r²SCAN made most magnetic metals' net moments too large, a few by over half. A weak moment can be several times too large, and even a large one may not be real.", "Without a U, r²SCAN+rVV10 can turn an insulating sulfide or selenide with moments into a metal, as r²SCAN did GaV₄S₈ in our tests, though most such metals had no gap in HSE06 either."], "caution": "Some of these results are doubtful; see the notes after them.", "values": {"magnetic_order": "ferromagnetic", "kind_of_order_is_decided_in_this_method": false, "net_moment_μB_per_formula_unit": 2.2, "magnetisation_T": 0.094, "site_moments_μB": {"Cr": 2.64, "Sb": -0.03, "S1": -0.09, "S2": -0.08}, "spin_polarisation_at_fermi_level_percent": 51, "with_spin_orbit": {"sizes_of_spin_moments_μB": {"Cr": 2.64}, "net_spin_moment_μB_per_formula_unit": 2.41}, "without_it_on_the_same_k_points": {"sizes_of_spin_moments_μB": {"Cr": 2.64}, "net_spin_moment_μB_per_formula_unit": 2.41}, "list_of_orders": [{"order": "parallel spins", "energy_meV_per_magnetic_atom": 0}, {"order": "spins opposed in none of the Cr–Cr pairs at 6.48 Å, none at 6.61 Å and all at 7.78 Å", "energy_meV_per_magnetic_atom": 0.9}, {"order": "spins opposed in all of the Cr–Cr pairs at 6.48 Å, none at 6.61 Å and none at 7.78 Å", "energy_meV_per_magnetic_atom": 28}, {"order": "spins opposed in all of the Cr–Cr pairs at 6.48 Å, none at 6.61 Å and all at 7.78 Å", "energy_meV_per_magnetic_atom": 29}]}, "structure": {"cell": {"a": 6.611, "b": 11.145, "c": 7.783, "beta": 107.22}, "sites": [["K", "4g", 0, 0.1769, 0], ["Cr", "2c", 0, 0, 0.5], ["Sb", "4h", 0, 0.3325, 0.5], ["S", "4i", 0.2308, 0, 0.3086], ["S", "8j", 0.2199, 0.1523, 0.6914]], "relaxed_in": "r²SCAN+rVV10", "starting_structure": "a calculated one from the Alexandria database"}, "ground_state": {"method": "r²SCAN+rVV10", "program": "dft", "energy_above_hull_meV_per_atom": 59}, "notes_on_the_results": {"notes": ["By their coarse meshes of k-points, the list's energies can be several meV off.", "The magnetic order is undecided, since the lowest states are too close to rank with confidence. One of them has opposed spins and no net moment, and the values are for another.", "This is the lowest state found from eight collinear starts. The list's distances and energies, per Cr, are from rougher runs with fewer k-points, on the structure relaxed from parallel spins. With the full k-points, and relaxed only where that promised a gain, the best other state lies 0.9 meV per Cr higher. The list leaves out further states, from +38 up.", "The ground state's Fermi level lies about 0.4 eV below a gap of about 0.8 eV, with 1 hole between them for every 11 atoms. It isn't a half-metal: the minority spin has a gap of 1.44 eV, but the Fermi level lies 0.18 eV below it."]}}